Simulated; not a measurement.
{"formula": "Sc5CoPd4", "space_group": "P4/mmm", "property": "electric field gradients and quadrupole couplings", "method": {"name": "r²SCAN", "program": "our DFT code", "known_error": "In our tests on 74 crystals, none a known magnet or with a U, 83 quadrupole couplings lay typically 10% from the measured ones, but small ones can be far off, and in four salts with nearly degenerate d orbitals Fe's Mössbauer splittings were mostly 1.6 to 3 times too large."}, "notes": ["The gradients are for atoms at rest. Vzz is the tensor's principal value of largest size. A coupling is the size of eQVzz/h, for the isotope's tabulated quadrupole moment Q (Stone, IAEA, INDC(NDS)-0833, 2021). A site's number counts its element's sites in the structure's order.", "The gradients are those of the magnetic state, whose order, uneven filling of the orbitals or slight distortion can give a site a gradient or an asymmetry that the structure's symmetry forbids. Where it makes a site's atoms differ, the largest is given. An NQR line leaves out the hyperfine field of that order, which would split it.", "The remaining notes are on the crystal's structure and ground state.", "r²SCAN puts the magnetic metals Cr, Fe and Co too low in energy beside many of their compounds, so one that has been made can seem unstable, most of all where that element is among its competing phases.", "r²SCAN can give a metal moments that are too large, or that the real one lacks, and can choose the wrong order."], "caution": "Some of these results are doubtful; see the notes after them.", "structure": {"cell": {"a": 3.25, "c": 16.498}, "sites": [["Sc", "1a", 0, 0, 0], ["Sc", "2g", 0, 0, 0.2036], ["Sc", "2g", 0, 0, 0.4077], ["Co", "1d", 0.5, 0.5, 0.5], ["Pd", "2h", 0.5, 0.5, 0.1027], ["Pd", "2h", 0.5, 0.5, 0.3038]], "relaxed_in": "r²SCAN", "starting_structure": "a calculated one from the Alexandria database"}, "values": {"sites": {"Sc1": {"Vzz_1e21_V_per_m2": -0.49, "asymmetry": 0.0, "Vzz_axis": "along c", "isotope": "45Sc", "quadrupole_coupling_size_MHz": 2.6, "highest_NQR_line_MHz": 0.557}, "Sc2": {"Vzz_1e21_V_per_m2": -0.04}, "Sc3": {"Vzz_1e21_V_per_m2": 0.21, "asymmetry": 0.0, "Vzz_axis": "along c (towards a neighbouring Sc)", "isotope": "45Sc", "quadrupole_coupling_size_MHz": 1.1, "highest_NQR_line_MHz": 0.236}, "Co": {"Vzz_1e21_V_per_m2": 1.07, "asymmetry": 0.0, "isotope": "59Co", "quadrupole_coupling_size_MHz": 10.9, "highest_NQR_line_MHz": 2.33}, "Pd1": {"Vzz_1e21_V_per_m2": null}, "Pd2": {"Vzz_1e21_V_per_m2": -2.74, "asymmetry": 0.0, "isotope": "105Pd", "quadrupole_coupling_size_MHz": 43.7, "highest_NQR_line_MHz": 13.1}}}, "ground_state": {"method": "r²SCAN", "program": "our DFT code", "energy_above_hull_meV_per_atom": 7, "magnetic_order": "ferromagnetic", "kind_of_order_is_decided_in_this_method": false}, "notes_on_the_results": {"notes": ["In 10²¹ V/m², Vzz comes out as −0.17 (asymmetry 0.00) at Pd1. That isn't given as a value, since it changes much with the k-points.", "At Sc2, a coarser mesh of k-points changes the gradient by 18%.", "The gradient at Pd2 is what is left of large parts that cancel. In our repeats of gradients over 0.3 × 10²¹ V/m² that passed our other checks, our DFT code's and VASP's sizes differed by over a quarter at 3 of 36 sites of Pd and 12 of 55 of Pt.", "At Co and Pd2, a coarser mesh of k-points may change the gradient by up to a quarter, or by 0.04 × 10²¹ V/m² where it is small.", "At Sc2 the asymmetry comes out as 0.00, with Vzz along c, and 45Sc's coupling and highest NQR line as 0.204 and 0.044 MHz. Only Vzz is given as a value, and it shows only that the gradient is near zero, since in a metal so small a one may be mostly the k-mesh's noise.", "The remaining notes are on the crystal's structure and ground state.", "The magnetic order is undecided, since the lowest states are too close to rank with confidence."]}, "run_times": {"this_property": ["Our DFT code, r²SCAN single point with electric field gradients, 2 runs (10 atoms, spin-polarised): 39 s (1,176 k-points) and 66 s (2,352 k-points) on 16 vCPUs (AMD EPYC)."]}}